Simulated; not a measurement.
{"formula": "VP2O7", "space_group": "P2_1", "property": "surface energy and band edges", "of": {"face": "(1 0 -1)", "termination": "O (out of 3 O), with O at 0.09 Å, P2O at 1.54 Å, 2 O (out of 3 O) at 1.98 Å and O at 2.32 Å beneath it as cut"}, "method": {"name": "r²SCAN+U (U = 1 eV on V) on a slab, with HSE06 for the band edges that are marked so", "program": "dft", "known_error": "Magnets with a gap are untested, and on ten faces of other crystals ionisation energies were on average 0.8 eV too low in r²SCAN and 0.4 eV off in HSE06, and up to 1.7 and 1.1 too low. No slab in those tests had a U."}, "notes": ["Those differ slightly, which adds to the error of any difference between the runs, and can by itself fail a check.", "The slab was started in the crystal's magnetic order, and no other was tried at the face.", "The band edges are the crystal's own, and leave out the face's states in the gap.", "The moments are sizes, for each element's outermost atoms, however deep those lie. Each is within a sphere whose radius is about 0.4 of its atom's shortest bond, so a change in that bond at the face changes the value by that alone.", "The cut isn't flat, but goes round some atoms.", "The cut breaks 7.0 V–O (1.88 Å) bonds per nm², for the two new faces together.", "The slab is bare and stoichiometric. A learned potential (PET-OMat) chose its cut and starting positions, from which r²SCAN+U relaxed it, with its middle held. A reconstruction may have been missed.", "The remaining notes are on the crystal's structure and ground state.", "r²SCAN+U can choose the wrong magnetic order, or give one to a crystal that really has none.", "A U can give moments to a compound with one d electron that really has none, as it does the metal SrVO₃, and VO₂, whose ions really pair."], "caution": "Some of these results are doubtful; see the notes after them.", "values": {"surface_energy_J_per_m2": 0.93, "ionisation_energy_eV": 9.74, "electron_affinity_eV": 8.63, "ionisation_energy_hse06_eV": 11.25, "electron_affinity_hse06_eV": 8.46, "gap_at_face_eV": 0.73, "filled_surface_states_above_valence_top_eV": 0.38, "tensile_surface_stress_averaged_over_directions_N_per_m": -0.1, "outer_atoms_move_out_from_slab_middle_A": {"O": 0.09}, "moment_within_spheres_of_topmost_atoms_μB": {"V": 0.8}, "their_moment_within_spheres_in_the_crystal_μB": {"V": 0.82}}, "structure": {"cell": {"a": 4.803, "b": 7.908, "c": 6.891, "beta": 105.98}, "sites": [["V", "2a", 0.2122, 0, 0.2263], ["P", "2a", 0.2335, 0.2689, 0.602], ["P", "2a", 0.3927, 0.6822, 0.0094], ["O", "2a", 0.0294, 0.8251, 0.3296], ["O", "2a", 0.1358, 0.1669, 0.4111], ["O", "2a", 0.1559, 0.5511, 0.9634], ["O", "2a", 0.2799, 0.8604, 0.0145], ["O", "2a", 0.4111, 0.1391, 0.7687], ["O", "2a", 0.4117, 0.1721, 0.1317], ["O", "2a", 0.4257, 0.4189, 0.5903]], "relaxed_in": "r²SCAN+U (U = 1 eV on V)", "starting_structure": "a measured one from the Crystallography Open Database", "slab": {"atoms": 100, "thickness_A": 22.0, "surface_cell": {"a": 7.23, "b": 7.91, "gamma": 90.0}}}, "ground_state": {"method": "r²SCAN+U", "program": "dft", "energy_above_hull_meV_per_atom": 0, "magnetic_order": "ferromagnetic", "kind_of_order_is_decided_in_this_method": false}, "notes_on_the_results": {"notes": ["In HSE06 the crystal and the slab may have their open shells in different states, so its band edges are less sure.", "In the slab's middle, the orbitals that have a U started from the crystal's own filling. Near its faces they went on from a thinner slab's, which had started from that too. The free atoms were slightly shaken. Some or all of the outer V ions ended in another filling than the crystal's. The outer ions' other fillings weren't searched, and one may lie lower.", "The remaining notes are on the crystal's structure and ground state.", "The magnetic order is undecided, since the lowest states are too close to rank with confidence.", "The gap depends on the order: in r²SCAN+U and on the same k-points, another state, with opposed spins and no net moment, has a gap that is 0.26 eV wider."]}, "run_times": {"this_property": ["The learned potential PET-OMat, first guess at the structure, which DFT may not use (20 atoms): 10 s on 4 vCPUs (Intel Xeon).", "The learned potential PET-OMat, screening and relaxations of candidate slabs, 4 runs (at most 96 atoms): from 1.9 min (1 face) to 9.1 min (13 faces) on 16 vCPUs, summing to 15 min.", "r²SCAN+U relaxation in a fixed cell, 11 runs (spin-polarised): from 27 s (20 atoms, 54 k-points, 7 steps) to 8.4 min (100 atoms, 12 k-points, cell with vacuum, 8 steps) on 16 vCPUs (AMD EPYC), summing to 31 min.", "r²SCAN+U single point, 15 runs (spin-polarised): from 9 s (20 atoms, 54 k-points) to 3.7 min (100 atoms, 16 k-points, cell with vacuum) on 16 vCPUs (AMD EPYC), summing to 18 min.", "r²SCAN+U single point (20 atoms, 50 k-points, spin-polarised): 35 s on 4 vCPUs (AMD EPYC).", "r²SCAN+U single point (80 atoms, 72 k-points, spin-polarised, cell with vacuum): 12 min on 32 vCPUs (AMD EPYC).", "r²SCAN+U single point with band energies, 3 runs (spin-polarised, cell with vacuum): from 3.8 min (100 atoms, 9 k-points, bands at 20 k-points) to 6.8 min (100 atoms, 16 k-points, bands at 20 k-points) on 16 vCPUs (AMD EPYC), summing to 15 min.", "r²SCAN+U single point with band energies (20 atoms, 36 k-points, bands at 1 k-point, spin-polarised): 21 s on 4 vCPUs (AMD EPYC).", "HSE06 single point with band energies (20 atoms, 36 k-points, bands at 1 k-point, spin-polarised): 93 s on 16 vCPUs (AMD EPYC).", "HSE06 single point, 3 runs (spin-polarised, cell with vacuum): from 75 min (60 atoms, 4 k-points) to 2.8 h (60 atoms, 9 k-points) on 16 vCPUs (AMD EPYC), summing to 5.7 h.", "r²SCAN+U single point, with its SCF unconverged (80 atoms, 10 k-points, spin-polarised, cell with vacuum): 14 min on 16 vCPUs (AMD EPYC).", "r²SCAN+U single point (80 atoms, 10 k-points, spin-polarised, cell with vacuum): 27 min on 32 vCPUs (AMD EPYC).", "Together these used 137 vCPU-hours.", "These runs were for 4 cuts of its faces together."]}}